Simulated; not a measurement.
{"formula": "YSiO2N", "space_group": "Cmcm", "property": "orbital make-up of the electronic states", "method": {"name": "r²SCAN, with Löwdin's projections of the states", "program": "our DFT code", "known_error": "In our tests on 61 crystals, our DFT code and VASP agreed within 0.05 eV on a centre and 1 point on a share nine times in ten, but another choice of orbitals often changes a share by 10 to 60% of itself, and typically moves a centre by 0.1 eV, or by 0.3 for an early metal's d and 0.7 for a metal's p."}, "notes": ["Our DFT code projects the states on free atoms' orbitals, made orthogonal by Löwdin's method, and our own script averages over energy, so counts and shares are approximate.", "A shell's centre is the mean energy of the middle 80% of its filled states, over all its element's atoms, and its marks are the means around their 10% and 90% points. Its count includes its share of the bonds, so a formally empty shell has one too.", "What a shell has below the lowest energy that is counted, as in the 2s bands of N, O and F, is left out, so its count can be short.", "Energies are from the valence-band top, and states are counted down to −12 eV. A shell may have gaps between its marks, so its centre is a mean and needn't be a level. Weight in a distant band can pull a mark far out, and the centre too.", "The shares of the highest filled and the lowest empty state are means over any states that are degenerate with them. Those within 0.3 eV can differ, since a flatter band nearby can outweigh that state.", "The d shell of Y is wide enough to take in part of the neighbours' states, so its weight in the filled states can be too high.", "The remaining notes are on the crystal's structure and ground state.", "The gap in r²SCAN is typically 20 to 30% too narrow, by our tests."], "caution": "Some of these results are doubtful; see the notes after them.", "structure": {"cell": {"a": 12.176, "b": 6.983, "c": 9.139}, "sites": [["Y", "4a", 0, 0, 0], ["Y", "8e", 0.3253, 0, 0], ["Si", "4c", 0, 0.4146, 0.25], ["Si", "8g", 0.1228, 0.7866, 0.25], ["O", "8f", 0, 0.3027, 0.0913], ["O", "16h", 0.1801, 0.155, 0.5945], ["N", "4c", 0, 0.9009, 0.25], ["N", "8g", 0.1186, 0.5437, 0.25]], "relaxed_in": "r²SCAN", "starting_structure": "a calculated one from the Open Quantum Materials Database"}, "values": {"filled_shells": {"Y 4d": {"electrons_per_atom": 1.1, "centre_eV": -3.05, "lower_mark_eV": -5.4, "upper_mark_eV": -0.9}, "Si 3p": {"electrons_per_atom": 1.0, "centre_eV": -4.39, "lower_mark_eV": -5.8, "upper_mark_eV": -2.3}, "O 2p": {"electrons_per_atom": 5.0, "centre_eV": -3.11, "lower_mark_eV": -5.3, "upper_mark_eV": -1.4}, "N 2p": {"electrons_per_atom": 4.5, "centre_eV": -2.13, "lower_mark_eV": -5.9, "upper_mark_eV": -0.4}}, "shares_within_0.3_eV_of_the_valence_band_top_percent": {"N 2p": 64, "O 2p": 27, "Y 4d": 4, "Si 3p": 1, "the rest": 4}, "shares_within_0.3_eV_of_the_conduction_band_bottom_percent": {"Y 4d": 25, "Si 3p": 3, "O 2p": 3, "N 2p": 1, "the rest": 68}, "shares_of_the_highest_filled_state_percent": {"N 2p": 64, "O 2p": 30, "Y 4d": 2, "Si 3p": 1, "the rest": 3}, "shares_of_the_lowest_empty_state_percent": {"Y 4d": 19, "Si 3p": 3, "O 2p": 1, "the rest": 77}}, "ground_state": {"method": "r²SCAN", "program": "our DFT code", "energy_above_hull_meV_per_atom": 3, "magnetic_order": "none"}, "notes_on_the_results": {"notes": ["The rest of the states lies in shells that aren't named, such as most elements' outer s, or in no orbital, as between the atoms. At the conduction-band bottom it is so large that the named shells are a poor description. Most metals' empty p shells aren't projected on, so their neighbours' counts and shares take in part of that weight."]}, "run_times": {"this_property": ["Our DFT code, r²SCAN single point with density of states (30 atoms, 48 k-points, 486-point k-mesh for the density of states): 32 s on 16 vCPUs (AMD EPYC)."]}}